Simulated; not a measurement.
{"material": "amorphous SiO₂/largely crystalline HfO₂ with an oxide layer of 75% Gd and 25% Li", "family": "dipole layers between amorphous silica and largely crystalline hafnia", "design": {"dopant": "Gd", "codopant": "Li", "share": 25}, "added_cations_1e14_per_cm2": {"Gd": 5.44, "Li": 1.81}, "method": "Learned potentials made this structure. NEP89 quenched the two films, and PET-MAD relaxed them, and then, with every mass set to 25 u, melted the middle of the stack at 5000 K, held it at 3200 K for 4.5 ps, cooled it to 1400 K in 9 ps and then to 100 K, and relaxed it. r²SCAN in VASP at 420 eV (PAW, Γ point, dipole correction) then relaxed it for up to 12 steps, towards 0.12 eV/Å. Atoms tagged 0 stayed where the potentials put them, and those tagged 2 moved as one body. A threshold shift is the vacuum step of a blank, which is the same stack with a layer of HfO₂, less this stack's. The learned potential is poor for open 4f shells, so it melted Y in place of Gd, and only the DFT relaxation tells the two apart. There Gd is trivalent, with its 4f electrons held in the core, so their levels are left out of the gap. Our DFT code has no PAW file of Eu, Gd or Yb with 4f in the core, so VASP calculated these cells. The undoped ones are our DFT code's.", "check_against_measurements": "This method missed its check: for six elements, differences between mean shifts were 0.32 V off, where 0.25 was allowed and predicting no change gives 0.44. That supports a large change's direction, and not its size. The other quantities are unchecked. Measured with Gd alone, in other stacks: about −0.35 V from a cap of unknown dose, though +0.11 V without the gate's silicon overlayer (Caraveo-Frescas et al., Applied Physics Letters, 2012). No measured shift was compared for Li.", "limits": "There is no silicon channel, gate metal or fixed charge, and the layer was put at the interface by hand. The potentials have no explicit long-range electrostatics. PET-MAD's energies favour large dipoles more than r²SCAN's do, so it probably exaggerates differences between layers. The slab's free faces can set its gap. The melt's height is fixed by an assumed volume for each oxide, which the added thickness mostly repeats.", "note": "This is one small glass. Its step scatters from glass to glass by 0.6 to 1.2 V, depending on the layer, so only the mean of many is a prediction. A state's shares are of its weight inside VASP's PAW spheres, and another division would give other shares.", "zero_of_the_shifts": "The blank only adds HfO₂ to HfO₂, which should shift nothing, yet its vacuum step lies 0.26 ± 0.05 V from that of the stack with no layer, for an unknown cause. So the zero of these shifts is unsure by about that much, and those from the blank were mostly more negative than the measured ones.", "threshold_shift_of_all_cells_V": {"mean": -0.629, "standard_error": 0.085, "cells": 126, "mean_from_the_stack_with_no_layer": -0.366}, "r2SCAN": {"vacuum_step_hafnia_less_silica_eV": 1.141, "slab_gap_eV": 2.662, "highest_filled_state_shares": {"O": 0.93, "Si": 0.0, "Hf": 0.06, "Gd": 0.01, "Li": 0.0}, "lowest_empty_state_shares": {"O": 0.64, "Si": 0.31, "Hf": 0.0, "Gd": 0.02, "Li": 0.03}, "threshold_shift_V": -3.085, "largest_force_left_eV_per_angstrom": 0.251, "dopants": {"Gd": {"effective_coordination_number": 5.65, "oxygen_bond_angstrom": 2.311, "share_of_its_oxygens_on_Si": 0.44, "share_of_its_oxygens_on_Hf": 0.64}, "Li": {"effective_coordination_number": 2.07, "oxygen_bond_angstrom": 1.932, "share_of_its_oxygens_on_Si": 0.75, "share_of_its_oxygens_on_Hf": 0.0}}, "Si_O_Si_bridges": 42, "oxygens_on_one_Si": 11, "O_O_bonds": 0}, "structure_from_the_learned_potentials": {"cell_angstrom": [10.5, 10.5, 29.0], "elements": "O O O O O Si Si O Si Si Si Si O O O O O O Si O O O Si O Si Si O Si Si O O O O O O Si O O O O Si O O O O Si Si Si O O O Si Si Si O O O O O O O Si O O O Si O O Si Si O O Hf Hf O Hf Hf O Hf O O O O O Hf O O O O Hf O O Hf Hf Hf Hf Hf O Hf O O Hf Hf O O O O O O O O Hf O O Hf O Hf O O O O O Hf O O Hf O O O O O Hf O O O O Hf O Hf O O O Hf O O Gd O O O Li O Gd O Li Gd O Gd Gd Gd O O O", "tags": "111000101010110100111100010011000101110011101011010100111101110001110000212121122211121111122121111122212111222222222221211111122122211121121222111111111111111111", "positions_angstrom": [[7.406, 0.713, 9.997], [1.229, 7.886, 9.782], [9.724, 1.837, 12.194], [3.056, 2.138, 5.434], [9.836, 2.84, 7.727], [6.588, 8.017, 8.684], [9.494, 8.406, 11.594], [6.633, 6.939, 7.48], [2.747, 8.218, 9.439], [5.746, 5.693, 6.992], [7.258, 4.914, 13.773], [9.728, 3.36, 6.173], [9.59, 9.932, 10.661], [4.298, 9.15, 17.623], [7.892, 8.933, 8.529], [9.73, 2.632, 14.873], [4.562, 0.267, 6.602], [6.863, 2.815, 7.667], [6.735, 7.425, 11.771], [1.111, 5.553, 11.263], [5.744, 4.485, 14.25], [6.501, 7.323, 10.142], [1.737, 2.535, 6.268], [1.404, 1.349, 7.344], [3.181, 6.99, 6.847], [0.509, 6.444, 10.079], [0.522, 5.616, 8.676], [4.098, 9.515, 7.468], [8.803, 2.234, 13.571], [3.196, 2.034, 11.873], [2.936, 9.624, 8.62], [5.341, 8.984, 8.357], [10.031, 4.957, 6.298], [3.718, 10.095, 12.759], [1.696, 6.51, 6.446], [0.033, 0.871, 11.254], [3.549, 8.294, 10.805], [0.642, 6.251, 13.807], [3.284, 7.019, 8.482], [5.412, 4.876, 8.353], [2.602, 0.807, 12.725], [0.488, 1.598, 9.862], [6.91, 6.019, 12.505], [1.871, 3.975, 7.036], [3.177, 5.844, 12.918], [6.883, 3.196, 6.072], [0.546, 7.827, 14.227], [1.621, 5.382, 12.852], [3.531, 8.483, 6.345], [1.635, 3.86, 13.384], [0.426, 2.668, 5.312], [4.475, 9.356, 11.558], [5.512, 3.273, 8.467], [0.095, 1.511, 8.3], [9.601, 7.114, 10.607], [7.969, 8.446, 12.023], [10.491, 8.537, 12.807], [9.976, 7.851, 15.426], [6.562, 4.777, 5.943], [4.954, 0.018, 10.499], [6.03, 1.48, 12.355], [8.473, 10.235, 9.302], [9.449, 0.382, 8.202], [4.343, 6.039, 6.267], [8.344, 2.953, 5.465], [6.05, 1.24, 10.815], [5.476, 2.561, 9.937], [5.563, 8.432, 12.313], [0.892, 5.282, 7.138], [4.426, 1.811, 6.225], [4.299, 2.592, 7.648], [5.72, 2.302, 5.377], [7.42, 1.917, 23.258], [0.235, 0.538, 18.526], [2.167, 0.774, 23.677], [0.386, 3.978, 19.148], [3.919, 1.924, 23.257], [5.734, 9.642, 20.042], [0.267, 7.814, 19.545], [2.164, 6.027, 23.685], [0.416, 3.177, 21.679], [9.167, 8.467, 23.627], [5.782, 7.202, 19.067], [9.286, 0.596, 16.959], [5.624, 0.441, 18.068], [5.671, 0.773, 23.681], [8.012, 3.609, 13.106], [8.157, 7.459, 17.495], [4.014, 0.849, 19.155], [8.712, 2.554, 16.79], [0.101, 3.779, 17.036], [0.414, 5.702, 21.87], [3.914, 7.177, 23.255], [3.822, 8.796, 19.532], [9.167, 9.835, 22.148], [5.28, 3.687, 16.241], [7.542, 3.507, 19.513], [5.751, 4.457, 20.015], [8.836, 9.153, 16.561], [2.278, 4.428, 20.004], [9.164, 6.025, 23.688], [0.416, 1.92, 23.258], [5.668, 9.838, 22.152], [6.793, 1.974, 18.513], [5.666, 6.029, 23.684], [1.974, 9.521, 19.944], [7.986, 4.32, 17.722], [4.697, 8.761, 15.014], [7.419, 0.452, 21.86], [5.666, 3.216, 23.632], [9.168, 3.212, 23.64], [2.166, 9.841, 22.149], [2.163, 8.468, 23.621], [0.416, 8.428, 21.668], [7.417, 7.174, 23.257], [0.416, 0.455, 21.862], [9.166, 4.584, 22.165], [7.426, 3.175, 21.679], [5.663, 8.47, 23.627], [0.373, 6.009, 18.519], [3.917, 8.429, 21.669], [4.139, 3.591, 18.065], [3.352, 2.626, 19.636], [1.491, 2.1, 19.267], [3.607, 3.322, 15.262], [7.521, 8.36, 19.521], [6.954, 2.665, 15.861], [7.421, 8.424, 21.671], [3.916, 5.702, 21.872], [5.137, 5.658, 16.892], [3.92, 0.455, 21.865], [5.667, 4.59, 22.162], [2.168, 3.215, 23.632], [8.084, 0.876, 13.937], [9.206, 4.466, 20.132], [1.486, 0.854, 16.928], [0.415, 7.176, 23.254], [9.257, 9.754, 19.958], [4.509, 5.654, 18.834], [9.165, 0.768, 23.678], [3.078, 6.999, 19.152], [7.418, 5.701, 21.871], [2.164, 4.588, 22.161], [3.918, 3.177, 21.675], [1.948, 8.451, 14.631], [1.425, 2.669, 15.505], [2.267, 1.019, 14.259], [0.117, 8.99, 17.913], [4.981, 0.849, 16.192], [3.418, 1.593, 10.089], [8.069, 5.574, 14.962], [5.906, 7.829, 16.552], [1.341, 0.195, 11.855], [3.59, 7.604, 13.965], [3.935, 3.756, 13.182], [9.007, 7.166, 20.002], [9.395, 5.853, 16.715], [3.025, 9.963, 15.916], [6.138, 0.078, 14.372], [9.47, 2.277, 18.833], [7.111, 9.585, 17.842], [7.362, 9.046, 15.266]]}, "structure_after_r2SCAN": {"cell_angstrom": [10.5, 10.5, 29.0], "elements": "O O O O O Si Si O Si Si Si Si O O O O O O Si O O O Si O Si Si O Si Si O O O O O O Si O O O O Si O O O O Si Si Si O O O Si Si Si O O O O O O O Si O O O Si O O Si Si O O Hf Hf O Hf Hf O Hf O O O O O Hf O O O O Hf O O Hf Hf Hf Hf Hf O Hf O O Hf Hf O O O O O O O O Hf O O Hf O Hf O O O O O Hf O O Hf O O O O O Hf O O O O Hf O Hf O O O Hf O O Gd O O O Li O Gd O Li Gd O Gd Gd Gd O O O", "tags": "111000101010110100111100010011000101110011101011010100111101110001110000212121122211121111122121111122212111222222222221211111122122211121121222111111111111111111", "positions_angstrom": [[7.437, 0.754, 10.013], [1.202, 7.916, 9.713], [9.876, 2.054, 12.005], [3.056, 2.138, 5.434], [9.836, 2.84, 7.727], [6.588, 8.017, 8.684], [9.48, 8.419, 11.562], [6.633, 6.939, 7.48], [2.734, 8.219, 9.436], [5.746, 5.693, 6.992], [7.356, 4.928, 13.651], [9.728, 3.36, 6.173], [9.605, 9.955, 10.648], [4.46, 9.308, 17.438], [7.892, 8.933, 8.529], [9.811, 2.665, 14.716], [4.562, 0.267, 6.602], [6.863, 2.815, 7.667], [6.732, 7.407, 11.726], [1.167, 5.641, 11.242], [5.894, 4.485, 14.232], [6.482, 7.29, 10.103], [1.737, 2.535, 6.268], [1.404, 1.349, 7.344], [3.181, 6.99, 6.847], [0.499, 6.475, 10.066], [0.522, 5.616, 8.676], [4.098, 9.515, 7.468], [8.923, 2.301, 13.386], [3.188, 2.027, 11.689], [2.936, 9.624, 8.62], [5.341, 8.984, 8.357], [10.031, 4.957, 6.298], [3.712, 10.109, 12.674], [1.696, 6.51, 6.446], [0.09, 0.896, 11.224], [3.539, 8.306, 10.783], [0.826, 6.298, 13.812], [3.284, 7.019, 8.482], [5.412, 4.876, 8.353], [2.644, 0.847, 12.627], [0.601, 1.537, 9.81], [6.939, 5.98, 12.38], [1.871, 3.975, 7.036], [3.32, 5.87, 12.797], [6.883, 3.196, 6.072], [0.655, 7.885, 14.159], [1.758, 5.433, 12.801], [3.531, 8.483, 6.345], [1.756, 3.907, 13.295], [0.426, 2.668, 5.312], [4.504, 9.335, 11.546], [5.512, 3.273, 8.467], [0.095, 1.511, 8.3], [9.58, 7.135, 10.552], [7.94, 8.475, 11.931], [10.509, 8.5, 12.738], [10.08, 7.948, 15.343], [6.562, 4.777, 5.943], [5.066, -0.026, 10.505], [5.949, 1.629, 12.345], [8.475, 10.242, 9.317], [9.449, 0.382, 8.202], [4.343, 6.039, 6.267], [8.344, 2.953, 5.465], [6.06, 1.266, 10.827], [5.482, 2.553, 9.91], [5.527, 8.34, 12.279], [0.892, 5.282, 7.138], [4.426, 1.811, 6.225], [4.299, 2.592, 7.648], [5.72, 2.302, 5.377], [7.547, 2.178, 22.984], [0.226, 0.664, 18.49], [2.294, 1.035, 23.403], [0.474, 4.115, 18.992], [4.046, 2.185, 22.984], [5.849, 9.857, 19.801], [0.585, 7.897, 19.306], [2.291, 6.288, 23.411], [0.543, 3.438, 21.405], [9.294, 8.728, 23.353], [5.744, 7.383, 18.94], [9.35, 0.706, 16.845], [5.73, 0.57, 17.965], [5.798, 1.035, 23.407], [8.091, 3.647, 12.938], [8.17, 7.557, 17.341], [4.064, 0.968, 18.944], [8.8, 2.625, 16.606], [0.13, 3.894, 16.903], [0.541, 5.964, 21.597], [4.041, 7.438, 22.981], [3.94, 8.936, 19.317], [9.294, 10.096, 21.874], [5.435, 3.639, 16.198], [7.636, 3.692, 19.276], [5.882, 4.702, 19.765], [8.94, 9.261, 16.466], [2.439, 4.614, 19.738], [9.291, 6.286, 23.414], [0.543, 2.181, 22.984], [5.795, 10.1, 21.878], [6.791, 2.208, 18.256], [5.793, 6.291, 23.41], [2.088, 9.703, 19.691], [7.928, 4.393, 17.388], [4.831, 8.987, 14.872], [7.546, 0.713, 21.586], [5.793, 3.477, 23.358], [9.295, 3.473, 23.366], [2.293, 10.102, 21.875], [2.29, 8.73, 23.347], [0.543, 8.69, 21.394], [7.544, 7.436, 22.983], [0.543, 0.717, 21.588], [9.293, 4.846, 21.892], [7.553, 3.436, 21.405], [5.79, 8.731, 23.353], [0.528, 6.1, 18.318], [4.044, 8.69, 21.395], [4.214, 3.673, 17.948], [3.405, 2.714, 19.472], [1.53, 2.244, 19.117], [3.754, 3.436, 15.208], [7.58, 8.46, 19.306], [7.092, 2.502, 15.566], [7.548, 8.685, 21.397], [4.043, 5.963, 21.598], [5.179, 5.707, 16.792], [4.047, 0.716, 21.591], [5.794, 4.851, 21.889], [2.296, 3.476, 23.358], [8.271, 0.868, 13.526], [9.27, 4.732, 19.841], [1.525, 0.998, 16.795], [0.542, 7.438, 22.98], [9.357, 10.178, 19.732], [4.477, 5.755, 18.669], [9.292, 1.03, 23.404], [3.041, 7.205, 18.931], [7.546, 5.962, 21.597], [2.291, 4.849, 21.887], [4.045, 3.438, 21.402], [2.045, 8.569, 14.489], [1.54, 2.797, 15.467], [2.43, 1.186, 14.154], [0.23, 9.103, 17.764], [5.0, 1.142, 16.158], [3.376, 1.567, 9.942], [8.244, 5.666, 14.725], [5.986, 7.907, 16.381], [1.327, 0.175, 11.89], [3.714, 7.748, 13.872], [4.065, 3.734, 13.1], [9.239, 7.515, 19.737], [9.459, 5.947, 16.561], [3.078, 10.131, 15.829], [6.32, 0.372, 14.398], [9.476, 2.479, 18.683], [7.238, 9.732, 17.693], [7.517, 9.206, 15.139]]}, "run_times": ["melt and quench of 2 cells with the learned potential PET-MAD, 64 runs (162 atoms): 2,185 to 7,418 s each on 4 vCPUs (AMD EPYC, Intel Xeon).", "r²SCAN relaxation in VASP, 126 runs (162 atoms): 1,263 to 5,955 s each on 16 vCPUs (AMD EPYC, Intel Xeon).", "HSE06 single point in VASP, 4 runs (162 atoms): 1,555 to 2,656 s each on 16 vCPUs (AMD EPYC)."]}